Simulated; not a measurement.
{"material": "amorphous SiO₂/largely crystalline HfO₂ with an oxide layer of 75% Be and 25% Tb", "family": "dipole layers between amorphous silica and largely crystalline hafnia", "design": {"dopant": "Be", "codopant": "Tb", "share": 25}, "added_cations_1e14_per_cm2": {"Be": 5.44, "Tb": 1.81}, "method": "Learned potentials made this structure. NEP89 quenched the two films, and PET-MAD relaxed them, and then, with every mass set to 25 u, melted the middle of the stack at 5000 K, held it at 3200 K for 4.5 ps, cooled it to 1400 K in 9 ps and then to 100 K, and relaxed it. r²SCAN in our DFT code at 500 eV (PAW, Γ point, dipole correction) then relaxed it for up to 12 steps, towards 0.12 eV/Å. Atoms tagged 0 stayed where the potentials put them, and those tagged 2 moved as one body. The undoped stacks' and crystalline oxides' values were calculated beforehand in our DFT code, with the same PAW files. A threshold shift is the vacuum step of a blank, which is the same stack with a layer of HfO₂, less this stack's. The learned potential is poor for open 4f shells, so it melted Y in place of Tb, and only the DFT relaxation tells the two apart. There Tb is trivalent, with its 4f electrons held in the core, so their levels are left out of the gap.", "check_against_measurements": "This method missed its check: for six elements, differences between mean shifts were 0.32 V off, where 0.25 was allowed and predicting no change gives 0.44. That supports a large change's direction, and not its size. The other quantities are unchecked. No measured shift was compared for Be. No measured shift was compared for Tb.", "limits": "There is no silicon channel, gate metal or fixed charge, and the layer was put at the interface by hand. The potentials have no explicit long-range electrostatics. PET-MAD's energies favour large dipoles more than r²SCAN's do, so it probably exaggerates differences between layers. The slab's free faces can set its gap. The melt's height is fixed by an assumed volume for each oxide, which the added thickness mostly repeats.", "note": "This is one small glass. Its step scatters from glass to glass by 0.6 to 1.2 V, depending on the layer, so only the mean of many is a prediction. A state's shares are as our DFT code divides it among the atoms, and another division would give other shares.", "caution": "Some of these results are doubtful; see the notes after them.", "zero_of_the_shifts": "The blank only adds HfO₂ to HfO₂, which should shift nothing, yet its vacuum step lies 0.26 ± 0.05 V from that of the stack with no layer, for an unknown cause. So the zero of these shifts is unsure by about that much, and those from the blank were mostly more negative than the measured ones. This layer's mean shift is negative from the blank and positive from the stack with no layer, so the calculation doesn't show which way it moves a threshold.", "threshold_shift_of_all_cells_V": {"mean": -0.131, "standard_error": 0.073, "cells": 128, "mean_from_the_stack_with_no_layer": 0.133}, "r2SCAN": {"vacuum_step_hafnia_less_silica_eV": -2.235, "slab_gap_eV": 3.625, "highest_filled_state_shares": {"O": 0.94, "Si": 0.02, "Hf": 0.02, "Be": 0.02, "Tb": 0.01}, "lowest_empty_state_shares": {"O": 0.41, "Si": 0.0, "Hf": 0.59, "Be": 0.0, "Tb": 0.0}, "threshold_shift_V": 0.87, "largest_force_left_eV_per_angstrom": 0.058, "dopants": {"Be": {"effective_coordination_number": 3.31, "oxygen_bond_angstrom": 1.581, "share_of_its_oxygens_on_Si": 0.44, "share_of_its_oxygens_on_Hf": 0.75}, "Tb": {"effective_coordination_number": 5.1, "oxygen_bond_angstrom": 2.275, "share_of_its_oxygens_on_Si": 0.64, "share_of_its_oxygens_on_Hf": 0.27}}, "Si_O_Si_bridges": 37, "oxygens_on_one_Si": 22, "O_O_bonds": 0}, "structure_from_the_learned_potentials": {"cell_angstrom": [10.5, 10.5, 28.0], "elements": "O O O O O Si Si O Si Si Si Si O O O O O O Si O O O Si O Si Si O Si Si O O O O O O Si O O O O Si O O O O Si Si Si O O O Si Si Si O O O O O O O Si O O O Si O O Si Si O O Hf O O O Hf Hf O O O O Hf O O Hf O O Hf O Hf O O O Hf O O O O O Hf Hf O O O O O O O Hf O O O O O O O Hf Hf Hf Hf O O O O O Hf O O Hf Hf O O Hf Hf O O Hf Hf O Hf Hf O O Be O Be O O O O O O O Be Be O Tb Be Tb Be", "tags": "00011101110100101100001110110011101000110001010010101100001001111000111112211211212111211122221112222112222221121112112221112222221211211211122111111111111111111", "positions_angstrom": [[0.65, 7.372, 8.666], [7.923, 1.244, 8.895], [8.606, 9.774, 5.882], [3.512, 6.544, 15.463], [3.13, 10.324, 10.884], [7.866, 6.679, 10.038], [7.054, 9.508, 6.324], [6.591, 6.92, 11.065], [8.248, 2.79, 9.278], [5.736, 5.788, 12.026], [3.577, 5.791, 7.256], [3.264, 8.146, 18.191], [9.646, 9.429, 8.189], [1.666, 3.479, 5.33], [8.742, 5.492, 10.59], [0.365, 2.667, 7.428], [2.011, 0.856, 17.0], [0.158, 7.272, 12.589], [6.63, 6.561, 7.06], [2.725, 1.775, 6.951], [2.504, 6.864, 6.657], [7.392, 6.573, 8.504], [4.206, 1.864, 13.409], [5.014, 3.195, 13.942], [9.546, 6.875, 13.738], [6.426, 0.661, 8.632], [5.265, 9.316, 12.135], [1.678, 2.778, 11.808], [10.016, 9.482, 6.621], [9.395, 3.806, 5.557], [9.548, 3.0, 10.196], [0.386, 3.551, 12.47], [5.48, 0.265, 9.851], [0.58, 0.2, 6.438], [8.138, 7.462, 13.378], [1.262, 1.297, 7.441], [8.175, 3.65, 7.87], [7.003, 2.709, 5.63], [7.114, 3.098, 10.458], [4.58, 5.262, 10.945], [0.353, 3.848, 6.281], [1.536, 0.612, 8.869], [5.041, 6.431, 7.348], [10.113, 7.454, 15.168], [3.737, 4.37, 6.511], [1.728, 6.849, 12.71], [5.783, 1.675, 5.94], [3.136, 2.977, 5.946], [9.506, 5.201, 13.623], [4.432, 2.27, 5.213], [1.089, 1.359, 11.303], [7.929, 3.869, 6.283], [3.04, 5.176, 10.356], [1.614, 0.142, 10.401], [6.676, 9.743, 7.897], [6.801, 7.912, 6.155], [5.627, 1.62, 7.574], [6.175, 0.134, 5.498], [5.104, 6.347, 13.418], [0.434, 5.36, 6.898], [0.163, 8.031, 6.204], [10.224, 8.519, 9.399], [0.62, 9.347, 10.468], [6.824, 4.702, 12.558], [2.621, 8.068, 13.156], [0.928, 6.899, 7.111], [2.892, 5.455, 8.688], [7.207, 5.324, 6.173], [4.697, 0.035, 11.239], [10.21, 2.738, 18.164], [2.405, 3.686, 10.653], [7.654, 2.515, 13.01], [8.751, 3.952, 11.82], [1.519, 0.222, 20.774], [10.263, 8.327, 22.785], [10.035, 9.517, 17.989], [6.566, 7.819, 17.185], [3.266, 1.639, 21.258], [1.143, 3.213, 17.578], [1.84, 8.492, 17.477], [6.768, 0.269, 22.729], [1.208, 5.933, 16.844], [10.264, 6.887, 21.261], [3.235, 9.398, 19.25], [4.171, 0.479, 14.194], [8.421, 5.538, 18.738], [5.015, 8.002, 20.971], [3.306, 6.699, 18.946], [1.496, 10.406, 18.553], [4.988, 3.683, 17.081], [5.016, 9.475, 22.359], [8.527, 5.473, 20.775], [3.266, 0.27, 22.731], [8.512, 7.999, 20.973], [3.189, 2.544, 17.283], [3.31, 1.424, 19.137], [6.887, 9.349, 18.542], [6.762, 8.328, 22.787], [5.015, 2.753, 20.967], [6.767, 5.518, 22.73], [5.016, 4.225, 22.358], [1.438, 5.067, 18.631], [8.874, 2.312, 17.409], [10.268, 5.518, 22.735], [3.266, 5.52, 22.732], [3.266, 8.329, 22.785], [8.527, 0.222, 20.775], [1.518, 5.472, 20.775], [10.268, 0.267, 22.732], [10.46, 7.596, 17.072], [9.986, 4.132, 18.98], [8.516, 2.75, 20.972], [3.243, 4.16, 18.738], [4.616, 8.642, 17.446], [6.676, 6.586, 19.17], [1.515, 8.0, 20.974], [2.942, 4.083, 15.744], [4.722, 4.962, 15.278], [3.264, 6.89, 21.26], [6.763, 6.889, 21.261], [1.516, 9.475, 22.36], [8.461, 6.929, 17.257], [7.033, 4.104, 18.433], [7.502, 0.514, 16.549], [5.02, 0.226, 20.774], [10.268, 3.078, 22.782], [8.516, 9.474, 22.36], [6.764, 3.079, 22.784], [1.519, 2.75, 20.971], [1.518, 4.224, 22.36], [8.375, 0.236, 18.366], [3.268, 3.078, 22.784], [5.585, 6.081, 16.9], [5.148, 5.069, 18.606], [6.765, 1.64, 21.259], [10.36, 6.63, 19.04], [10.394, 1.388, 19.099], [8.519, 4.224, 22.359], [5.029, 0.057, 18.649], [6.729, 1.38, 19.076], [6.743, 2.546, 16.937], [10.267, 1.637, 21.258], [5.017, 5.475, 20.773], [6.914, 3.713, 15.369], [2.231, 5.608, 15.487], [6.439, 8.751, 15.485], [0.451, 4.682, 13.503], [8.833, 8.038, 10.194], [2.742, 2.441, 12.974], [7.61, 0.606, 11.569], [2.163, 6.215, 11.252], [5.056, 1.516, 11.957], [4.936, 1.267, 17.082], [1.641, 5.598, 13.868], [7.915, 0.998, 13.028], [6.781, 1.938, 11.51], [7.86, 10.337, 13.95], [7.488, 9.019, 12.122], [6.66, 3.501, 13.793], [4.349, 8.574, 14.173], [7.276, 10.067, 15.299]]}, "structure_after_r2SCAN": {"cell_angstrom": [10.5, 10.5, 28.0], "elements": "O O O O O Si Si O Si Si Si Si O O O O O O Si O O O Si O Si Si O Si Si O O O O O O Si O O O O Si O O O O Si Si Si O O O Si Si Si O O O O O O O Si O O O Si O O Si Si O O Hf O O O Hf Hf O O O O Hf O O Hf O O Hf O Hf O O O Hf O O O O O Hf Hf O O O O O O O Hf O O O O O O O Hf Hf Hf Hf O O O O O Hf O O Hf Hf O O Hf Hf O O Hf Hf O Hf Hf O O Be O Be O O O O O O O Be Be O Tb Be Tb Be", "tags": "00011101110100101100001110110011101000110001010010101100001001111000111112211211212111211122221112222112222221121112112221112222221211211211122111111111111111111", "positions_angstrom": [[0.65, 7.372, 8.666], [7.923, 1.244, 8.895], [8.606, 9.774, 5.882], [3.432, 6.899, 15.274], [3.083, 10.434, 10.897], [7.851, 6.772, 10.014], [7.054, 9.508, 6.324], [6.522, 7.045, 10.956], [8.208, 2.806, 9.267], [5.681, 5.92, 11.886], [3.577, 5.791, 7.256], [3.193, 8.538, 17.794], [9.646, 9.429, 8.189], [1.666, 3.479, 5.33], [8.737, 5.602, 10.581], [0.365, 2.667, 7.428], [1.94, 1.238, 16.62], [0.051, 7.398, 12.332], [6.63, 6.561, 7.06], [2.725, 1.775, 6.951], [2.504, 6.864, 6.657], [7.392, 6.573, 8.504], [4.152, 2.037, 13.293], [4.97, 3.348, 13.828], [9.478, 7.041, 13.529], [6.426, 0.661, 8.632], [5.232, 9.464, 12.121], [1.588, 2.87, 11.768], [10.016, 9.482, 6.621], [9.395, 3.806, 5.557], [9.493, 3.048, 10.204], [0.326, 3.662, 12.451], [5.439, 0.268, 9.815], [0.58, 0.2, 6.438], [8.025, 7.543, 13.237], [1.262, 1.297, 7.441], [8.175, 3.65, 7.87], [7.003, 2.709, 5.63], [7.04, 3.197, 10.373], [4.53, 5.316, 10.879], [0.353, 3.848, 6.281], [1.536, 0.612, 8.869], [5.041, 6.431, 7.348], [10.095, 7.78, 14.857], [3.737, 4.37, 6.511], [1.641, 7.064, 12.506], [5.783, 1.675, 5.94], [3.136, 2.977, 5.946], [9.479, 5.371, 13.547], [4.432, 2.27, 5.213], [1.016, 1.437, 11.281], [7.929, 3.869, 6.283], [2.99, 5.239, 10.316], [1.565, 0.202, 10.411], [6.676, 9.743, 7.897], [6.801, 7.912, 6.155], [5.627, 1.62, 7.574], [6.175, 0.134, 5.498], [5.022, 6.501, 13.254], [0.434, 5.36, 6.898], [0.163, 8.031, 6.204], [10.234, 8.534, 9.395], [0.606, 9.385, 10.467], [6.764, 4.844, 12.424], [2.493, 8.311, 12.947], [0.928, 6.899, 7.111], [2.892, 5.455, 8.688], [7.207, 5.324, 6.173], [4.647, 0.149, 11.199], [10.124, 3.136, 17.786], [2.316, 3.776, 10.626], [7.601, 2.671, 12.968], [8.72, 4.063, 11.775], [1.438, 0.642, 20.396], [10.182, 8.748, 22.406], [9.946, 9.92, 17.623], [6.514, 8.189, 16.848], [3.185, 2.059, 20.879], [1.057, 3.6, 17.218], [1.762, 8.902, 17.115], [6.686, 0.689, 22.35], [1.129, 6.315, 16.532], [10.183, 7.308, 20.882], [3.183, 9.792, 18.857], [4.103, 0.654, 14.075], [8.338, 5.92, 18.368], [4.933, 8.422, 20.592], [3.246, 7.116, 18.586], [1.431, 10.811, 18.174], [4.908, 4.036, 16.831], [4.934, 9.895, 21.981], [8.445, 5.894, 20.396], [3.184, 0.69, 22.352], [8.431, 8.42, 20.594], [3.1, 2.931, 16.935], [3.204, 1.817, 18.773], [6.805, 9.744, 18.185], [6.68, 8.748, 22.408], [4.934, 3.174, 20.589], [6.686, 5.938, 22.351], [4.934, 4.645, 21.979], [1.35, 5.447, 18.29], [8.789, 2.715, 17.035], [10.187, 5.939, 22.356], [3.184, 5.94, 22.354], [3.185, 8.75, 22.406], [8.445, 0.642, 20.396], [1.436, 5.892, 20.397], [10.186, 0.688, 22.354], [10.391, 7.995, 16.741], [9.893, 4.519, 18.62], [8.434, 3.171, 20.594], [3.145, 4.564, 18.414], [4.534, 9.024, 17.022], [6.606, 6.994, 18.812], [1.434, 8.42, 20.595], [2.879, 4.436, 15.463], [4.679, 5.306, 15.004], [3.183, 7.31, 20.881], [6.682, 7.309, 20.882], [1.434, 9.895, 21.981], [8.394, 7.312, 16.9], [6.95, 4.492, 18.135], [7.417, 0.898, 16.213], [4.939, 0.646, 20.396], [10.186, 3.498, 22.403], [8.435, 9.894, 21.981], [6.682, 3.499, 22.405], [1.437, 3.171, 20.592], [1.437, 4.644, 21.981], [8.309, 0.631, 18.01], [3.186, 3.498, 22.405], [5.544, 6.447, 16.572], [5.059, 5.464, 18.276], [6.683, 2.061, 20.88], [10.272, 7.029, 18.692], [10.311, 1.793, 18.726], [8.438, 4.644, 21.98], [4.959, 0.434, 18.27], [6.646, 1.784, 18.711], [6.655, 2.929, 16.645], [10.186, 2.058, 20.879], [4.935, 5.895, 20.395], [6.822, 4.184, 15.143], [2.168, 5.946, 15.238], [6.419, 9.098, 15.154], [0.418, 4.864, 13.4], [8.803, 8.124, 10.164], [2.671, 2.584, 12.926], [7.513, 0.786, 11.473], [2.14, 6.36, 11.118], [4.987, 1.671, 11.846], [4.853, 1.64, 16.732], [1.578, 5.845, 13.681], [7.972, 1.173, 12.874], [6.677, 2.093, 11.442], [8.101, 10.499, 13.769], [7.443, 9.173, 12.018], [6.593, 3.731, 13.637], [4.187, 8.85, 14.091], [7.299, 10.383, 15.018]]}, "notes_on_the_results": {"known_limit": "Where our DFT code holds a lanthanide's 4f shell in the core, it uses pslibrary's PAW files with an added f projector. That projector was set by agreement with VASP, so a repeat in VASP isn't wholly independent. "}, "run_times": ["melt and quench of 2 cells with the learned potential PET-MAD, 64 runs (161 atoms): 2,638 to 6,477 s each on 4 vCPUs (AMD EPYC, Intel Xeon).", "r²SCAN relaxation in our DFT code, 128 runs (161 atoms): 132 to 972 s each on 16 vCPUs (AMD EPYC, Intel Xeon).", "HSE06 single point in our DFT code, 4 runs (161 atoms): 801 to 875 s each on 16 vCPUs (AMD EPYC, Intel Xeon)."]}